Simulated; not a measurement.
{"formula": "C23H27N3O3S", "space_group": "P1", "property": "electric field gradients and quadrupole couplings", "method": {"name": "r²SCAN+rVV10", "program": "dft", "known_error": "In our tests on 74 crystals, 83 quadrupole couplings of various elements lay typically 10% from the measured ones, and within 25% four times in five, though small ones can be far off."}, "notes": ["The gradients are for atoms at rest. Vzz is the tensor's principal value of largest size. A coupling is the size of eQVzz/h, for the isotope's tabulated quadrupole moment Q (Stone, IAEA, INDC(NDS)-0833, 2021). A site's number counts its element's sites in the structure's order.", "Our tests had no ²H, and no ¹⁴N in a molecule. Where water or a CH₃, NH₃ or NH₄ group turns, a measured coupling is an average, and can be far smaller."], "caution": "Some of these results are doubtful; see the notes after them.", "values": {"sites": {"C1": {"Vzz_1e21_V_per_m2": 2.78, "asymmetry": 0.27}, "C2": {"Vzz_1e21_V_per_m2": 1.95, "asymmetry": 0.59}, "C3": {"Vzz_1e21_V_per_m2": 2.59, "asymmetry": 0.87}, "C4": {"Vzz_1e21_V_per_m2": 1.99, "asymmetry": 0.46}, "C5": {"Vzz_1e21_V_per_m2": 0.6, "asymmetry": 0.76}, "C6": {"Vzz_1e21_V_per_m2": 3.67, "asymmetry": 0.25}, "C7": {"Vzz_1e21_V_per_m2": 3.25, "asymmetry": 0.12}, "C8": {"Vzz_1e21_V_per_m2": 1.85, "asymmetry": 0.24}, "C9": {"Vzz_1e21_V_per_m2": 2.1, "asymmetry": 0.5}, "C10": {"Vzz_1e21_V_per_m2": -1.36, "asymmetry": 0.12}, "C11": {"Vzz_1e21_V_per_m2": 2.68, "asymmetry": 0.17}, "C12": {"Vzz_1e21_V_per_m2": 3.1, "asymmetry": 0.27}, "C13": {"Vzz_1e21_V_per_m2": -2.7, "asymmetry": 0.88}, "C14": {"Vzz_1e21_V_per_m2": 3.08, "asymmetry": 0.15}, "C15": {"Vzz_1e21_V_per_m2": 1.88, "asymmetry": 0.47}, "C16": {"Vzz_1e21_V_per_m2": 3.24, "asymmetry": 0.06}, "C17": {"Vzz_1e21_V_per_m2": 4.0, "asymmetry": 0.15}, "C18": {"Vzz_1e21_V_per_m2": -3.47, "asymmetry": 0.57}, "C19": {"Vzz_1e21_V_per_m2": 2.46, "asymmetry": 0.07}, "C20": {"Vzz_1e21_V_per_m2": 1.77, "asymmetry": 0.45}, "C21": {"Vzz_1e21_V_per_m2": 3.02, "asymmetry": 0.1}, "C22": {"Vzz_1e21_V_per_m2": -3.37, "asymmetry": 0.53}, "C23": {"Vzz_1e21_V_per_m2": 3.9, "asymmetry": 0.03}, "H1": {"Vzz_1e21_V_per_m2": 2.8, "asymmetry": 0.07, "isotope": "2H", "quadrupole_coupling_size_MHz": 0.194, "highest_NQR_line_MHz": 0.149}, "H2": {"Vzz_1e21_V_per_m2": 2.77, "asymmetry": 0.09, "isotope": "2H", "quadrupole_coupling_size_MHz": 0.191, "highest_NQR_line_MHz": 0.148}, "H3": {"Vzz_1e21_V_per_m2": 2.78, "asymmetry": 0.02, "isotope": "2H", "quadrupole_coupling_size_MHz": 0.192, "highest_NQR_line_MHz": 0.145}, "H4": {"Vzz_1e21_V_per_m2": 3.62, "asymmetry": 0.19, "isotope": "2H", "quadrupole_coupling_size_MHz": 0.25, "highest_NQR_line_MHz": 0.199}, "H5": {"Vzz_1e21_V_per_m2": 2.88, "asymmetry": 0.09, "isotope": "2H", "quadrupole_coupling_size_MHz": 0.199, "highest_NQR_line_MHz": 0.154}, "H6": {"Vzz_1e21_V_per_m2": 2.73, "asymmetry": 0.07, "isotope": "2H", "quadrupole_coupling_size_MHz": 0.189, "highest_NQR_line_MHz": 0.145}, "H7": {"Vzz_1e21_V_per_m2": 2.79, "asymmetry": 0.04, "isotope": "2H", "quadrupole_coupling_size_MHz": 0.193, "highest_NQR_line_MHz": 0.147}, "H8": {"Vzz_1e21_V_per_m2": 2.76, "asymmetry": 0.07, "isotope": "2H", "quadrupole_coupling_size_MHz": 0.191, "highest_NQR_line_MHz": 0.146}, "H9": {"Vzz_1e21_V_per_m2": 2.78, "asymmetry": 0.07, "isotope": "2H", "quadrupole_coupling_size_MHz": 0.192, "highest_NQR_line_MHz": 0.148}, "H10": {"Vzz_1e21_V_per_m2": 2.87, "asymmetry": 0.07, "isotope": "2H", "quadrupole_coupling_size_MHz": 0.198, "highest_NQR_line_MHz": 0.152}, "H11": {"Vzz_1e21_V_per_m2": 2.92, "asymmetry": 0.05, "isotope": "2H", "quadrupole_coupling_size_MHz": 0.202, "highest_NQR_line_MHz": 0.154}, "H12": {"Vzz_1e21_V_per_m2": 2.7, "asymmetry": 0.07, "isotope": "2H", "quadrupole_coupling_size_MHz": 0.187, "highest_NQR_line_MHz": 0.143}, "H13": {"Vzz_1e21_V_per_m2": 2.88, "asymmetry": 0.1, "isotope": "2H", "quadrupole_coupling_size_MHz": 0.199, "highest_NQR_line_MHz": 0.154}, "H14": {"Vzz_1e21_V_per_m2": 2.61, "asymmetry": 0.07, "isotope": "2H", "quadrupole_coupling_size_MHz": 0.181, "highest_NQR_line_MHz": 0.139}, "H15": {"Vzz_1e21_V_per_m2": 2.7, "asymmetry": 0.08, "isotope": "2H", "quadrupole_coupling_size_MHz": 0.187, "highest_NQR_line_MHz": 0.144}, "H16": {"Vzz_1e21_V_per_m2": 2.68, "asymmetry": 0.07, "isotope": "2H", "quadrupole_coupling_size_MHz": 0.185, "highest_NQR_line_MHz": 0.142}, "H17": {"Vzz_1e21_V_per_m2": 2.62, "asymmetry": 0.1, "isotope": "2H", "quadrupole_coupling_size_MHz": 0.181, "highest_NQR_line_MHz": 0.14}, "H18": {"Vzz_1e21_V_per_m2": 2.81, "asymmetry": 0.09, "isotope": "2H", "quadrupole_coupling_size_MHz": 0.194, "highest_NQR_line_MHz": 0.15}, "H19": {"Vzz_1e21_V_per_m2": 2.86, "asymmetry": 0.08, "isotope": "2H", "quadrupole_coupling_size_MHz": 0.198, "highest_NQR_line_MHz": 0.152}, "H20": {"Vzz_1e21_V_per_m2": 2.62, "asymmetry": 0.1, "isotope": "2H", "quadrupole_coupling_size_MHz": 0.181, "highest_NQR_line_MHz": 0.141}, "H21": {"Vzz_1e21_V_per_m2": 2.93, "asymmetry": 0.07, "isotope": "2H", "quadrupole_coupling_size_MHz": 0.202, "highest_NQR_line_MHz": 0.155}, "H22": {"Vzz_1e21_V_per_m2": 2.78, "asymmetry": 0.11, "isotope": "2H", "quadrupole_coupling_size_MHz": 0.192, "highest_NQR_line_MHz": 0.149}, "H23": {"Vzz_1e21_V_per_m2": 2.76, "asymmetry": 0.07, "isotope": "2H", "quadrupole_coupling_size_MHz": 0.191, "highest_NQR_line_MHz": 0.146}, "H24": {"Vzz_1e21_V_per_m2": 2.72, "asymmetry": 0.11, "isotope": "2H", "quadrupole_coupling_size_MHz": 0.188, "highest_NQR_line_MHz": 0.146}, "H25": {"Vzz_1e21_V_per_m2": 3.15, "asymmetry": 0.19, "isotope": "2H", "quadrupole_coupling_size_MHz": 0.218, "highest_NQR_line_MHz": 0.173}, "H26": {"Vzz_1e21_V_per_m2": 2.79, "asymmetry": 0.1, "isotope": "2H", "quadrupole_coupling_size_MHz": 0.193, "highest_NQR_line_MHz": 0.15}, "H27": {"Vzz_1e21_V_per_m2": 2.75, "asymmetry": 0.04, "isotope": "2H", "quadrupole_coupling_size_MHz": 0.19, "highest_NQR_line_MHz": 0.145}, "O1": {"Vzz_1e21_V_per_m2": 12.0, "asymmetry": 0.19, "isotope": "17O", "quadrupole_coupling_size_MHz": 7.46, "highest_NQR_line_MHz": 2.22}, "O2": {"Vzz_1e21_V_per_m2": 12.2, "asymmetry": 0.16, "isotope": "17O", "quadrupole_coupling_size_MHz": 7.55, "highest_NQR_line_MHz": 2.25}, "O3": {"Vzz_1e21_V_per_m2": 12.2, "asymmetry": 0.13, "isotope": "17O", "quadrupole_coupling_size_MHz": 7.54, "highest_NQR_line_MHz": 2.25}, "N1": {"Vzz_1e21_V_per_m2": -7.84, "asymmetry": 0.38, "Vzz_axis": "at 78° to the line to its nearest atom, an H", "isotope": "14N", "quadrupole_coupling_size_MHz": 3.88, "highest_NQR_line_MHz": 3.28}, "N2": {"Vzz_1e21_V_per_m2": -9.29, "asymmetry": 0.01, "Vzz_axis": "at 88° to its shortest bond (to C)", "isotope": "14N", "quadrupole_coupling_size_MHz": 4.59, "highest_NQR_line_MHz": 3.46}, "N3": {"Vzz_1e21_V_per_m2": -3.69, "asymmetry": 0.13, "Vzz_axis": "along a", "isotope": "14N", "quadrupole_coupling_size_MHz": 1.83, "highest_NQR_line_MHz": 1.43}, "S": {"Vzz_1e21_V_per_m2": -0.49, "asymmetry": 0.72, "isotope": "33S", "quadrupole_coupling_size_MHz": 0.83, "highest_NQR_line_MHz": 0.449}}}, "structure": {"cell": {"a": 7.015, "b": 8.934, "c": 9.863, "alpha": 96.57, "beta": 110.44, "gamma": 113.67}, "sites": [["C", "1a", 0, 0, 0], ["C", "1a", 0.0204, 0.1934, 0.8337], ["C", "1a", 0.0756, 0.0277, 0.3796], ["C", "1a", 0.0985, 0.7156, 0.3681], ["C", "1a", 0.1095, 0.5505, 0.3617], ["C", "1a", 0.146, 0.3443, 0.9472], ["C", "1a", 0.173, 0.5422, 0.786], ["C", "1a", 0.2173, 0.5116, 0.9285], ["C", "1a", 0.2503, 0.7052, 0.7735], ["C", "1a", 0.2791, 0.0208, 0.3944], ["C", "1a", 0.2874, 0.8673, 0.3883], ["C", "1a", 0.3395, 0.656, 0.0571], ["C", "1a", 0.3758, 0.8504, 0.904], ["C", "1a", 0.3981, 0.0459, 0.748], ["C", "1a", 0.4149, 0.8202, 0.0469], ["C", "1a", 0.6202, 0.1588, 0.0257], ["C", "1a", 0.7295, 0.5278, 0.9047], ["C", "1a", 0.7587, 0.7201, 0.7468], ["C", "1a", 0.8263, 0.8806, 0.7297], ["C", "1a", 0.887, 0.875, 0.362], ["C", "1a", 0.8979, 0.7231, 0.3563], ["C", "1a", 0.9262, 0.8372, 0.0108], ["C", "1a", 0.9513, 0.0281, 0.8565], ["H", "1a", 0.0765, 0.4352, 0.6833], ["H", "1a", 0.0991, 0.1045, 0.1042], ["H", "1a", 0.0647, 0.4809, 0.2469], ["H", "1a", 0.2084, 0.284, 0.4267], ["H", "1a", 0.217, 0.7226, 0.6623], ["H", "1a", 0.2016, 0.3412, 0.0642], ["H", "1a", 0.2832, 0.5729, 0.4338], ["H", "1a", 0.2252, 0.95, 0.6655], ["H", "1a", 0.4014, 0.1697, 0.7621], ["H", "1a", 0.3731, 0.6357, 0.1678], ["H", "1a", 0.449, 0.8691, 0.4034], ["H", "1a", 0.5216, 0.0499, 0.7028], ["H", "1a", 0.5013, 0.927, 0.1482], ["H", "1a", 0.5359, 0.2075, 0.0798], ["H", "1a", 0.5583, 0.4815, 0.902], ["H", "1a", 0.7367, 0.128, 0.1097], ["H", "1a", 0.6691, 0.6034, 0.6538], ["H", "1a", 0.7249, 0.2582, -0.0104], ["H", "1a", 0.7872, 0.8943, 0.6168], ["H", "1a", 0.7234, 0.443, 0.8131], ["H", "1a", 0.7312, 0.8796, 0.3531], ["H", "1a", 0.8513, 0.5363, 0.0139], ["H", "1a", 0.7493, 0.6073, 0.3432], ["H", "1a", 0.9624, 0.1938, 0.7163], ["H", "1a", 0.9282, 0.1784, 0.3998], ["H", "1a", 0.9593, 0.8095, 0.118], ["H", "1a", 0.9876, 0.4649, 0.3978], ["O", "1a", 0.4805, 0.2674, 0.2935], ["O", "1a", 0.5608, 0.3353, 0.5592], ["O", "1a", 0.7158, 0.1674, 0.4668], ["N", "1a", 0.057, 0.1742, 0.377], ["N", "1a", 0.4557, 0.0115, 0.893], ["N", "1a", 0.8076, 0.6994, 0.8864], ["S", "1a", 0.5289, 0.2131, 0.4301]], "relaxed_in": "r²SCAN+rVV10", "starting_structure": "a measured one from the Crystallography Open Database"}, "ground_state": {"method": "r²SCAN+rVV10", "program": "dft", "energy_above_hull_meV_per_atom": 168, "magnetic_order": "none"}, "notes_on_the_results": {"notes": ["By Löwdin's projections, N1's p orbital along the axis of Vzz holds 1.70 electrons, and the two across it 1.28 each on average; N2's p orbital along the axis of Vzz holds 1.58 electrons, and the two across it 1.17 each on average; N3's p orbital along the axis of Vzz holds 1.41 electrons, and the two across it 1.20 each on average. These counts move charge from anions to cations, so they compare only between sites with like neighbours, and to about 0.03 electron. In our tests such counts followed large changes of a gradient, but not always those of about 10%.", "Where the asymmetry is near 1, Vzz's sign and axis say little.", "The remaining notes are on the crystal's structure and ground state.", "The crystal's relaxation moved far from the starting structure.", "Its volume ends 7% smaller than in the measured structure from which it began. The calculation leaves out thermal and zero-point expansion.", "In our tests on crystals of molecules, so narrow a gap in r²SCAN+rVV10 was typically 25 to 40% narrower than HSE06's, which may itself be too narrow."]}, "run_times": {"this_property": ["r²SCAN+rVV10 single point with electric field gradients (57 atoms, 90 k-points): 33 s on 16 vCPUs (AMD EPYC).", "r²SCAN+rVV10 single point (57 atoms, 90 k-points): 71 s on 16 vCPUs (AMD EPYC).", "Together these used 28 vCPU-minutes."]}}